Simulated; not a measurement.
{"formula": "Ag2ZnGeS4", "space_group": "I-4", "property": "point defect", "of": {"defect": "Sb on Ge's site"}, "method": {"name": "r²SCAN supercell at one k-point, searched from several starting structures in PBEsol, corrected for its size, and set against HSE06's band edges", "program": "VASP 6.6.1, with our DFT code for the band edges and the permittivity, and pydefect 0.10.1 for the correction", "known_error": "Twenty donors' levels were 0.15 eV from measured ones on average, but the seven deeper than 0.1 eV were 0.4 off and the worst 1.4; formation energies were 0.5 eV off for Schottky and Frenkel pairs, nearly all in halides, and a like calculation of neutral oxygen vacancies was 0.8 eV off."}, "notes": ["Charges from +1 to −1 were calculated, in a supercell of 48 atoms whose images lie 10.5 Å apart. There, at one mean-value k-point, away from Γ, VASP relaxed eleven defect structures with PBEsol, and then, with r²SCAN, the best at each charge that the defect held. A relaxation stops, often at its first step in the second functional, once it is predicted to gain under 4 meV more in the first or 8 meV in the second, and that gain is counted. One that runs out of steps may have up to 50 meV left. The size correction (after Kumagai and Oba) uses a static permittivity of 9.1 to 9.2 by axis.", "Only the nearest neighbours are listed, so longer bonds may be left out.", "The remaining notes are on the crystal's structure and ground state.", "r²SCAN puts Cu's and Ag's filled d levels too high, so such a compound's gap is typically 0.6 to 1.1 eV too narrow, and can close."], "values": {"host_band_gap_eV": 2.16, "stable_charges": [1, 0, -1], "transition_levels": [{"charges": "+1/0", "above_valence_band_eV": 1.24, "below_conduction_band_eV": 0.92}, {"charges": "0/-1", "above_valence_band_eV": 1.56, "below_conduction_band_eV": 0.6}], "formation_energy_with_fermi_level_at_valence_band_top_eV": {"+1": -0.24, "0": 1.0, "-1": 2.56}, "formation_energy_with_fermi_level_in_mid_gap_eV": 0.84, "growth_for_these_energies": {"favours_the_defect": "most", "chemical_potentials_from_elements_at_0_K_eV": {"Sb": -0.81, "Ge": -1.44}, "in_equilibrium_with": ["elemental S", "solid ZnS from the Materials Project", "solid Ag₈GeS₆ from the Materials Project", "solid AgSbS₂ from the Materials Project"]}, "unpaired_electrons": {"+1": 0, "0": 1, "-1": 0}, "capture_of_a_carrier": {"charge_before": 0, "captures": "hole", "zero_phonon_line_eV": 1.24, "relaxation_energy_eV": 0.43, "mean_phonon_energy_meV": 31, "huang_rhys_factor": 13.7, "classical_barrier_to_nonradiative_capture_eV": 0.38, "emission_peak_if_radiative_eV": 0.81, "emission_width_at_300_K_eV": 0.37}}, "structure": {"cell": {"a": 5.743, "c": 10.414}, "sites": [["Ag", "2a", 0, 0, 0], ["Ag", "2c", 0, 0.5, 0.25], ["Zn", "2b", 0, 0, 0.5], ["Ge", "2d", 0, 0.5, 0.75], ["S", "8g", 0.2101, 0.2598, 0.6275]], "relaxed_in": "r²SCAN", "starting_structure": "a calculated one from the Materials Project"}, "ground_state": {"method": "r²SCAN", "program": "our DFT code", "energy_above_hull_meV_per_atom": 0, "magnetic_order": "none"}, "notes_on_the_results": {"notes": ["Aligned by the mean electrostatic potential, HSE06's valence-band top lies 0.48 eV below r²SCAN's, and its conduction-band bottom 0.22 eV above r²SCAN's, whose gap is 1.45 eV with the supercell's settings. Unless it is said below, a deep level stays put while those edges move, so its depth changes by that edge's shift.", "At a charge of +1, it has 4 S at 2.38 Å, where Ge had 4 S at 2.23 Å. At a charge of 0, with one unpaired electron and 84% of the atoms' spin on four S and one Sb, it has 4 S at 2.51 Å, where Ge had 4 S at 2.23 Å. At a charge of −1, it has 4 S at 2.55 to 2.65 Å, where Ge had 4 S at 2.23 Å, and lies 0.5 Å off the site.", "At a charge of 0 the defect can capture a hole from the valence-band top, which frees 1.24 eV. The atoms then move, by 2.7 amu^½ Å in mass-weighted distance, and give 0.43 eV to phonons, so the emission peaks at 0.81 eV. Of that relaxation, 0.07 eV is the correction for the cell's size, mostly for the ions' polarisation beyond it. The motion and its forces are only those within the cell. By the forces that set off that motion, the phonons' mean energy is 31 meV, and so the Huang–Rhys factor is 14. That makes the band 0.27 eV wide at half its height in the cold, and 0.37 eV at 300 K. The two states' parabolas cross 0.38 eV up, which is the classical barrier to capture without light. Any error in HSE06's gap passes into these energies. Stiff modes rule the phonons' mean energy, so the Huang–Rhys factor is a lower bound. In our tests in GaN, this method's emission peaks were 0.15 to 0.9 eV too low.", "With the Fermi level less than 0.24 eV above the valence-band top its energy is below zero, so it would form until it had pushed the Fermi level back."]}, "run_times": {"this_property": ["Our DFT code, r²SCAN single point (8 atoms, 4×4×4 k-mesh): 9 s on 4 vCPUs (Intel Xeon Platinum 8375C).", "Our DFT code, HSE06 single point with band energies (8 atoms, 5×5×5 k-mesh, bands at 2 k-points): 73 s on 16 vCPUs (AMD EPYC).", "Our DFT code, r²SCAN single point with band energies (8 atoms, 5×5×5 k-mesh, bands at 4 k-points): 8 s on 4 vCPUs (AMD EPYC).", "Our DFT code, r²SCAN DFPT Γ-point phonons, permittivity and Born charges with their ground state (8 atoms, 128 k-points, further k-points of its own for the field's response): 2.9 min on 4 vCPUs (Intel Xeon Platinum 8375C).", "pydefect, finite-size charge corrections, 12 runs: 2 to 3 s each on 4 vCPUs, summing to 30 s.", "Its runs, timed or not, include those on the perfect crystal, and any on an element, but not those behind its hull of competing phases."]}}